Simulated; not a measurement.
{"formula": "In4Se3", "space_group": "Pnnm", "property": "relaxed structure and ground state", "method": {"name": "BEEF-vdW", "program": "VASP 6.6.1", "in_general": "The crystal is relaxed with density functional theory in VASP, a plane-wave PAW code, using BEEF-vdW, a nonlocal van der Waals functional that was trained on molecules, solids and surfaces, with spin. DFT starts from a learned potential's guess (PET-MAD or PET-OMat) where that lies near the starting structure, and from the starting structure too where the guess goes far. A few collinear magnetic orders are tried wherever a moment survives, and the relaxation keeps the starting symmetry unless such an order lowers it. All this is at 0 K, for perfectly ordered crystals, without zero-point energy, spin–orbit coupling or a Hubbard U. VASP gives the energies, forces and stresses, and our own optimiser moves the atoms and the cell, with the stress corrected for the finite cutoff."}, "structure": {"cell": {"a": 12.725, "b": 16.068, "c": 4.191}, "sites": [["In", "4g", 0.025, 0.1876, 0], ["In", "4g", 0.1098, 0.4251, 0], ["In", "4g", 0.1456, 0.0381, 0], ["In", "4g", 0.1636, 0.7124, 0], ["Se", "4g", 0.3468, 0.4327, 0], ["Se", "4g", 0.3481, 0.1013, 0], ["Se", "4g", 0.3628, 0.7714, 0]], "relaxed_in": "BEEF-vdW", "starting_structure": "a calculated one from the Materials Project", "before_relaxation": {"space_group": "Pnnm", "cell": {"a": 12.485, "b": 15.579, "c": 4.115}, "sites": [["In", "4g", 0.0263, 0.188, 0], ["In", "4g", 0.1069, 0.4247, 0], ["In", "4g", 0.1439, 0.0361, 0], ["In", "4g", 0.1603, 0.7108, 0], ["Se", "4g", 0.343, 0.4293, 0], ["Se", "4g", 0.3472, 0.0988, 0], ["Se", "4g", 0.3599, 0.7705, 0]]}}, "values": {"volume_Å3_per_atom": 30.6, "density_g_per_cm3": 5.4, "formation_energy_eV_per_atom": -0.451, "band_gap_eV": 0.25, "least_direct_gap_eV": 0.25, "magnetic_order": "none"}, "notes_on_the_results": {"notes": ["Relaxed In₄Se₃: space group Pnnm, 28 atoms in the primitive cell, 30.60 Å³ per atom, 5.40 g/cm³", "Neighbours: In1 has 2 In at 2.85 and 2.89 Å and 2 Se at 2.87 Å [2 more Se at 3.64 Å]. In2 has 5 Se (1 at 3.02, 2 at 3.26 and 2 at 3.56 Å) and 1 In at 3.69 Å [2 more Se at 3.96 Å]. In3 and In4 have 3 Se at 2.70 to 2.77 Å and 1 In at 2.85 to 2.89 Å [InSe₃, with angles of 99, 101, 102 and 106°]. Se1 has 3 In (2 at 2.70 and 1 at 3.02 Å). Se2 has 5 In (2 at 2.76, 1 at 2.77 and 2 at 3.56 Å). Se3 has 5 In (1 at 2.71, 2 at 2.87 and 2 at 3.26 Å).", "Formation energy: −0.451 eV per atom, from tetragonal In (space group I4/mmm) and trigonal Se (space group P3_121).", "Magnetism: no moments survive from a start with parallel spins.", "Band gap (BEEF-vdW): 0.25 eV, direct, at Γ."]}, "run_times": {"this_calculation": ["VASP, BEEF-vdW single point (28 atoms, 6 k-points, spin-polarised, light settings): 2.7 min on 32 vCPUs (AMD EPYC).", "The learned potential PET-OMat, finite-difference Hessian to precondition DFT's relaxation, 2 runs (28 atoms): 11 to 12 s each on 4 vCPUs (AMD EPYC).", "VASP, BEEF-vdW relaxation, 2 runs (28 atoms): 14 min (24 k-points, 3 steps) and 19 min (12 k-points, 4 steps) on 32 vCPUs (Intel Xeon).", "VASP, BEEF-vdW single point with band energies (28 atoms, 24 k-points, bands at 74 k-points): 34 min on 32 vCPUs (AMD EPYC).", "Together these used 37 vCPU-hours."]}}